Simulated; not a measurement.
{"formula": "AgIO4", "space_group": "I4_1/a", "property": "Seebeck coefficient against doping and temperature", "of": {"carriers": "electrons"}, "method": {"name": "Boltzmann equation at a constant relaxation time, on r²SCAN's bands with spin–orbit coupling", "program": "The DFT code and BoltzTraP2 26.3.1", "known_error": "In our tests on 18 doped crystals with gaps under 1 eV in r²SCAN, it missed 76 measured coefficients by 24 μV/K in the median, and nine in ten by under 100."}, "notes": ["BoltzTraP2 interpolated the bands from 107 k-points that symmetry leaves distinct, and misses further points near the edges by about 1 meV.", "The undoped values hang on the gap, and the coefficient above all on the assumption that electrons and holes have the same relaxation time. At 300 K they hold only for a perfect crystal, since a real one's defects can outnumber so few carriers.", "Each mass is that of one parabolic band with as many electrons and the same conductivity or Seebeck coefficient. Those are of the electrons alone, and count the undoped crystal's own among them.", "The values without an axis are for grains of all orientations side by side.", "While one sign of carrier conducts, the coefficient depends on how the relaxation time changes with energy, and not on its length. The second set of values has scattering in proportion to the density of states, which in doped crystals missed measurements by more, nearly always falling short, and sometimes had the wrong sign.", "The highest power factor is sought among the dopings of 10¹⁷ to 10²¹ per cm³ that give the coefficient the carriers' own sign, and leave the Fermi level within 0.5 eV of the gap.", "Doping only moves the Fermi level in the static crystal's bands, which is crude at 10²¹ per cm³. Phonon drag and polarons are left out, and whether the crystal can be so doped or so heated isn't calculated.", "The remaining notes are on the crystal's structure and ground state.", "A real form can lie above another if it is made at high pressure or temperature. DFT can also misrank two forms, as r²SCAN puts rutile above anatase, and hcp Co above bcc.", "r²SCAN puts Cu's and Ag's filled d levels too high, so such a compound's gap is typically 0.8 to 1.5 eV too narrow, and can close."], "caution": "Some of these results are doubtful; see the notes after them.", "structure": {"origin_choice": 2, "cell": {"a": 5.359, "c": 11.878}, "sites": [["Ag", "4a", 0, 0.25, 0.125], ["I", "4b", 0, 0.25, 0.625], ["O", "16f", 0.1499, 0.0125, 0.7071]], "relaxed_in": "r²SCAN", "starting_structure": "a calculated one from the Materials Project"}, "values": {"net_doping_per_cm3": [1e+18, 1e+19, 1e+20, 1e+21], "seebeck_coefficient_microvolt_per_K": {"300 K": [-365, -179, -53, null], "600 K": [-294, -248, -100, null], "900 K": [-214, -208, -136, null]}, "seebeck_coefficient_with_scattering_by_density_of_states_microvolt_per_K": {"300 K": [-315, -137, -29, null], "600 K": [-275, -203, -61, null], "900 K": [-184, -172, -89, null]}, "seebeck_coefficient_by_axis_microvolt_per_K": {"a": {"300 K": [-365, -179, -53, null], "600 K": [-284, -246, -100, null], "900 K": [-208, -204, -136, null]}, "c": {"300 K": [-365, -179, -53, null], "600 K": [-315, -251, -100, null], "900 K": [-229, -219, -136, null]}}, "conductivity_over_relaxation_time_1e18_per_ohm_m_s": {"300 K": [0.074, 0.73, 6.6, null], "600 K": [0.34, 0.79, 6.5, null], "900 K": [1.8, 2.1, 6.4, null]}, "conductivity_over_relaxation_time_by_axis_1e18_per_ohm_m_s": {"a": {"300 K": [0.076, 0.75, 6.8, null], "600 K": [0.35, 0.82, 6.6, null], "900 K": [1.8, 2.1, 6.6, null]}, "c": {"300 K": [0.07, 0.69, 6.3, null], "600 K": [0.31, 0.75, 6.2, null], "900 K": [1.7, 1.9, 6.1, null]}}, "undoped_seebeck_coefficient_microvolt_per_K": {"300 K": -552, "600 K": -295, "900 K": -215}, "undoped_seebeck_coefficient_with_scattering_by_density_of_states_microvolt_per_K": {"300 K": -617, "600 K": -284, "900 K": -185}, "undoped_seebeck_coefficient_by_axis_microvolt_per_K": {"a": {"300 K": -521, "600 K": -283, "900 K": -208}, "c": {"300 K": -624, "600 K": -322, "900 K": -230}}, "undoped_conductivity_over_relaxation_time_1e18_per_ohm_m_s": {"300 K": 0.0023, "600 K": 0.3, "900 K": 1.8}, "undoped_conductivity_over_relaxation_time_by_axis_1e18_per_ohm_m_s": {"a": {"300 K": 0.0024, "600 K": 0.32, "900 K": 1.8}, "c": {"300 K": 0.0021, "600 K": 0.28, "900 K": 1.6}}, "undoped_carriers_of_each_sign_per_cm3": {"300 K": 2.9e+16, "600 K": 4.1e+18, "900 K": 2.6e+19}, "fermi_level_above_the_conduction_band_bottom_eV": {"300 K": [-0.04, 0.03, 0.2, null], "600 K": [-0.06, -0.01, 0.18, null], "900 K": [0.01, 0.02, 0.17, null]}, "conductivity_mass_in_electron_masses": {"300 K": [0.38, 0.39, 0.42, null], "600 K": [0.4, 0.4, 0.44, null], "900 K": [0.43, 0.43, 0.45, null]}, "seebeck_mass_in_electron_masses": {"300 K": [0.37, 0.37, 0.38, null], "600 K": [0.38, 0.38, 0.39, null], "900 K": [0.38, 0.39, 0.39, null]}, "highest_power_factor_over_relaxation_time_1e10_W_per_m_K2_s": {"300 K": 2.5, "600 K": 6.8, "900 K": 12}, "doping_at_that_power_factor_per_cm3": {"300 K": 2e+19, "600 K": 6e+19, "900 K": 1e+20}, "seebeck_coefficient_at_that_power_factor_microvolt_per_K": {"300 K": -134, "600 K": -134, "900 K": -131}, "gap_of_these_bands_eV": 0.41}, "ground_state": {"method": "r²SCAN", "program": "dft", "energy_above_hull_meV_per_atom": 147, "magnetic_order": "none"}, "notes_on_the_results": {"notes": ["The undoped crystal's own electrons and holes change the coefficient by 10 μV/K or more up to 10¹⁹ per cm³ at 600 K and up to 10¹⁹ at 900 K, and the second set's often at heavier doping and lower temperature too. Those values hang on the gap, and on giving electrons and holes the same relaxation time. r²SCAN usually makes a gap too narrow. HSE06 gives these bands a gap of 1.62 eV.", "The bands have a gap of 0.41 eV, against a gap of 0.45 eV without spin–orbit coupling.", "Within 0.3 eV of their bottom, the conduction bands have minima at Γ (one valley).", "A null Seebeck coefficient at one doping is where the Fermi level would lie over 0.5 eV beyond the gap, which wasn't calculated.", "The remaining notes are on the crystal's structure and ground state.", "Another structure of this formula, one built by analogy with a form of CuIO₄, in space group Pnma, lies 28 meV per atom below the crystal."]}, "run_times": {"this_property": ["r²SCAN+SOC single point with band energies, 3 runs (12 atoms, 128 k-points): from 13 s (bands at 24 k-points) to 25 s (bands at 84 k-points) on 16 vCPUs (Intel Xeon), summing to 61 s.", "BoltzTraP2, band interpolation and Boltzmann transport (12 atoms, 11 bands, 107 irreducible k-points): 5 s on 4 vCPUs (AMD EPYC).", "BoltzTraP2, band interpolation and search for valleys (12 atoms, 11 bands, 107 irreducible k-points): 3 s on 4 vCPUs (AMD EPYC).", "Together these used 17 vCPU-minutes."]}}